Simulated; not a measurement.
{"formula": "Cs2PaUS6", "space_group": "Fm-3m", "property": "electric field gradients and quadrupole couplings", "method": {"name": "r²SCAN+rVV10", "program": "dft", "known_error": "In our tests on 74 crystals, none a known magnet or with a U, 83 quadrupole couplings lay typically 10% from the measured ones, but small ones can be far off, and in four salts with nearly degenerate d orbitals Fe's Mössbauer splittings were mostly 1.6 to 3 times too large."}, "notes": ["The gradients are for atoms at rest. Vzz is the tensor's principal value of largest size. A coupling is the size of eQVzz/h, for the isotope's tabulated quadrupole moment Q (Stone, IAEA, INDC(NDS)-0833, 2021).", "Spin–orbit coupling is left out, which can move the gradients at and beside Pa and U. In our tests it moved some heavy elements' by next to nothing, and Bi's in Bi₂Se₃ by over half.", "The gradients are those of the magnetic state, whose order, uneven filling of the orbitals or slight distortion can give a site a gradient or an asymmetry that the structure's symmetry forbids. Where it makes a site's atoms differ, the largest is given. An NQR line leaves out the hyperfine field of that order, which would split it.", "The remaining notes are on the crystal's structure and ground state.", "Few compounds of Pa have been made, so a missing competing phase is likelier than usual.", "A partly filled 5f shell has several states in r²SCAN, and a calculation can end in one that is up to 0.1 eV per atom above the lowest, with another gap and another ranking of the magnetic orders.", "The ground state's moments on uranium are the spins alone, without the orbital moments that spin–orbit coupling brings. The real moments on uranium, and their order, may be quite different, or they may vanish.", "r²SCAN puts the filled 5f levels of uranium too high and the empty ones too low, so the real gap may be much wider than r²SCAN's.", "With spin–orbit coupling a gap in r²SCAN+rVV10 is usually too narrow, so it needn't be nearer the real one than the gap without.", "r²SCAN+rVV10 can choose the wrong magnetic order, or give one to a crystal that really has none."], "structure": {"cell": {"a": 10.488}, "sites": [["Cs", "8c", 0.25, 0.25, 0.25], ["Pa", "4a", 0, 0, 0], ["U", "4b", 0.5, 0.5, 0.5], ["S", "24e", 0.2509, 0, 0]], "relaxed_in": "r²SCAN+rVV10", "starting_structure": "a calculated one from the Alexandria database"}, "values": {"sites": {"Cs": {"Vzz_1e21_V_per_m2": 0.0}, "Pa": {"Vzz_1e21_V_per_m2": null}, "U": {"Vzz_1e21_V_per_m2": 0.0}, "S": {"Vzz_1e21_V_per_m2": 0.164, "asymmetry": 0.0, "Vzz_axis": "along ⟨100⟩ (along its bonds to Pa and U)", "isotope": "33S", "quadrupole_coupling_size_MHz": 0.276, "highest_NQR_line_MHz": 0.138}}}, "ground_state": {"method": "r²SCAN+rVV10", "program": "dft", "energy_above_hull_meV_per_atom": 0, "magnetic_order": "antiferromagnetic"}, "notes_on_the_results": {"notes": ["In 10²¹ V/m², Vzz comes out as +0.05 (asymmetry 0.00) at Pa. That isn't given as a value, since the f shell may be partly filled, and this calculation can't be relied on for which of its orbitals are filled.", "Among the atoms of S, Vzz lies along 3 different directions.", "By Löwdin's projections, S's p orbital along the axis of Vzz holds 1.42 electrons, and the two across it 1.52 each on average. These counts move charge from anions to cations, so they compare only between sites with like neighbours, and to about 0.03 electron. In our tests an imbalance of under 0.2 electron followed the gradient poorly."]}, "run_times": {"this_property": ["r²SCAN+rVV10 single point with electric field gradients (20 atoms, 64 k-points, spin-polarised): 25 s on 16 vCPUs (AMD EPYC).", "r²SCAN+rVV10 single point (20 atoms, 64 k-points, spin-polarised): 28 s on 16 vCPUs (AMD EPYC).", "Together these used 14 vCPU-minutes."]}}